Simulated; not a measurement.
{"film": "amorphous In–Si oxide (In:Si = 5:1)", "atoms_in_a_cell": {"In": 50, "Si": 10, "O": 95}, "method": "Plane-wave PAW calculations in our DFT code, on periodic amorphous cells of 52 to 72 metal atoms, which a learned potential quenched and r²SCAN relaxed. The other methods are single points there, and the nuclei are at rest. DD-PBE0 has 1/ε∞ of exact exchange, and HISS is a double range-separated hybrid. DD-RSH-CAM has Thomas and Fermi's range here, counting any filled outer d shells, which isn't fitted to ε(q) as the published method's is. In the gaps that share is 0.274 and that range 1.26 Å⁻¹, while for ε∞ DD-PBE0's share is 1.11 over r²SCAN's ε∞ of the cell. The structures are from the one k-point (¼, ¼, ¼), and the levels and masses from a 2×2×2 mesh that includes Γ. Permittivities are by perturbation theory, with the field on a shifted 2×2×2 mesh in r²SCAN, and at that one k-point in DD-PBE0, which lowered a hybrid's ε∞ by 1% in a cell of InGaZnO₄. The middle of the smooth cutoff is at 540 eV, or 510 in the hybrids and 570 in TASK, and the ageing's trials were at 330.", "film's_making": "The film is modelled by 6 cubic and periodic cells of 155 atoms, with no surface and no hydrogen of their own. They're fully oxidised (In at +3, Si at +4), so no cation dopes them, and they have no carriers. A learned potential cooled each from a melt, at 30 K/ps from 1,900 to 700 K, at no pressure. Its cations began mixed at random, and cells so small can't show whether they would separate. r²SCAN relaxed the cells to zero pressure, though a cube keeps a shear stress, mostly of 1 to 2 GPa, and aged them: it put a vacancy (neutral, and +2) or a proton at each O, or a hydride beside each metal atom, relaxed, undid that and relaxed again, and kept forms that were over 0.04 eV lower with no O–O or metal–metal bond. A wider search can still find lower ones. A sputtered or ALD film isn't made so, and its structure may differ.", "definitions": "The gap is from the highest filled level to the lowest empty one. The former is a localised tail state, so it isn't a Tauc gap. An edge's zero is the electrostatic potential within 0.5 Å of the O nuclei, less the free atom's, as a mean. It depends on the PAW datasets, so only changes between films in one method mean anything. Those aren't band offsets, since the zero moves with O's neighbours, as a core level does. The mass is the mean of three at the conduction band's minimum, with no carriers. The ions' part is harmonic and at fixed strain, and one soft mode can raise it greatly, so a film's is its cells' median. A metal atom is bonded to each O within 2.65 Å for In and 2.15 Å for Si. The number of atoms that a state is spread over is the inverse of the sum of their shares' squares. Bragg strength is the mean of the three largest |⟨exp(ik·r)⟩|², and crystal-like atoms are counted by Steinhardt's q₆, each for the more ordered of the cations and the anions. A cell that passed 0.35 or 25% was dropped.", "known_errors": "The following tests are of the same methods in amorphous In–Ga–Zn oxides, and not in this film. In one cell of InGaZnO₄, Γ alone gave gaps within 0.05 eV (1.1%) of this mesh's in r²SCAN, TASK, HSE06, PBE0, DD-RSH-CAM and G₀W₀, and finer meshes raised r²SCAN's ε∞ by 0.4%. G₀W₀'s gap there, at Γ, was 21% wider from HSE06 than from r²SCAN. Before any ageing, eight cells of InGaZnO₄ that were three times as large had mean gaps at Γ 11 ± 4% narrower in r²SCAN and 7 ± 2% in HSE06 than eight of 168 atoms (with standard errors). So the gap isn't converged in size, probably since a larger cell holds a deeper tail state. In r²SCAN those cells were 1.3 ± 0.8% denser, and their mean bonds 0.1 to 0.2% longer. For ten cells drawn at random across the films, r²SCAN in VASP (at 600 eV, with its own PAW datasets) gave gaps at Γ 1.2 to 2.7% narrower than our DFT code's, and pressures of 0.8 to 1.1 GPa, which our DFT code's stiffnesses turn into 0.8 to 1.2% more volume. With harder datasets, at 750 eV and Γ alone, one of them had −0.6 GPa.", "lab_check": "Measured amorphous oxides with Sn, Si or Mg were compared with the nearest of our films, or with a mean of two. Films with W, Al, Hf or any other added cation weren't checked, nor were any masses, edges or permittivities. Four densities, of In–Si and In–Sn oxides, were 7.2% off in r²SCAN (root mean square), and their changes by 60% of the measured ones, which misses our bars of 5 and 50%. In–Si's three were 5 to 9% too high and In–Sn's 4% too low, but they were measured in different ways. With no bar set, ours were 16 and 21% denser than an ALD Sn–Zn oxide and SnO₂ from solution. The peaks of nine In–O, Sn–O and Zn–O bond lengths were 0.8% off (root mean square), within our bar of 2%. Against six measured gaps of oxides with Sn or Mg, HSE06's were 17 to 45% too narrow (31% on average), which misses our bar of 15%, r²SCAN's 63% and TASK's 36%, while DD-RSH-CAM's were on average 18% too wide. HISS's and DD-PBE0's were 12 and 15% off, either way (root mean squares). No method gave the changes from film to film better than guessing none, though the papers' ways of reading a gap differ by about as much as their films do. A measured gap is an extrapolated onset, which leaves out the tail states that set these.", "cell": 1, "structure_in_r²SCAN": {"cube's_side_Å": 12.5959, "positions_Å": ["In 4.558 9.299 0.978", "In 5.780 12.426 8.238", "In 10.897 3.951 12.112", "In 8.018 11.173 3.365", "In 2.113 7.808 4.726", "In 0.416 4.626 5.712", "In 5.465 5.446 9.556", "In 10.027 3.229 5.787", "In 1.775 11.116 12.477", "In 5.238 0.807 4.822", "In 7.924 9.560 0.248", "In 6.368 6.003 0.172", "In 11.427 9.912 11.746", "In 5.800 11.994 11.954", "In 8.686 6.748 6.611", "In 8.520 0.257 6.463", "In 6.648 2.966 7.398", "In 1.191 5.080 1.793", "In 10.220 4.127 2.654", "In 4.160 7.973 7.003", "In 10.581 0.264 3.842", "In 2.965 2.582 7.982", "In 9.084 1.863 9.433", "In 12.315 0.006 10.286", "In 6.676 4.702 3.802", "In 7.538 2.933 0.102", "In 4.360 3.282 1.785", "In 3.011 7.156 11.590", "In 12.300 6.780 11.007", "In 4.951 10.201 4.232", "In 12.514 7.584 7.072", "In 1.153 8.287 1.592", "In 4.331 6.660 2.774", "In 2.237 5.765 8.538", "In 8.983 10.903 9.485", "In 12.082 3.840 8.898", "In 10.119 6.976 0.996", "In 4.150 4.920 5.726", "In 1.945 3.753 11.311", "In 1.931 9.326 9.494", "In 9.375 0.312 0.315", "In 1.428 11.288 3.667", "In 7.847 7.747 3.392", "In 5.403 2.493 10.437", "In 11.040 9.907 2.393", "In 11.949 1.070 7.353", "In 11.037 6.907 4.108", "In 8.898 7.385 10.699", "In 5.852 9.109 10.101", "In 9.988 9.573 5.874", "Si 6.911 9.568 6.836", "Si 7.783 1.985 3.239", "Si 11.895 10.327 7.759", "Si 12.520 1.466 0.565", "Si 2.101 0.944 5.670", "Si 3.702 12.397 2.141", "Si 0.443 2.308 3.377", "Si 8.914 4.906 8.602", "Si 3.020 0.717 10.382", "Si 3.178 10.952 6.636", "O 10.985 1.378 1.026", "O 9.116 1.984 11.519", "O 2.618 9.144 0.227", "O 3.392 5.355 10.516", "O 8.704 2.356 7.153", "O 2.088 7.587 7.069", "O 7.835 11.627 12.521", "O 9.094 6.504 8.860", "O 0.352 0.132 12.359", "O 3.799 8.564 10.143", "O 10.931 8.300 10.607", "O 4.330 6.077 7.843", "O 6.426 7.040 10.526", "O 11.421 2.254 3.592", "O 1.388 9.261 3.482", "O 3.529 1.684 5.657", "O 3.401 9.610 5.678", "O 6.231 2.263 3.605", "O 9.228 4.081 0.774", "O 9.857 3.957 9.518", "O 9.439 6.250 2.803", "O 2.181 11.921 1.748", "O 7.306 9.476 2.331", "O 11.764 7.737 2.276", "O 10.476 11.649 11.027", "O 10.582 0.969 5.846", "O 9.173 11.294 5.138", "O 4.422 4.631 3.491", "O 6.069 11.283 9.941", "O 10.594 7.498 6.127", "O 9.404 4.865 7.039", "O 4.809 3.469 8.571", "O 2.039 11.879 5.798", "O 0.372 6.686 5.083", "O 0.112 2.700 12.120", "O 1.542 0.806 9.820", "O 7.582 6.391 4.944", "O 9.981 9.171 0.637", "O 2.691 4.102 0.740", "O 6.880 1.640 9.178", "O 6.442 1.022 6.522", "O 11.000 4.749 4.613", "O 0.708 10.538 10.758", "O 1.152 1.152 4.354", "O 8.490 0.872 4.168", "O 6.452 9.289 5.308", "O 10.374 6.057 11.767", "O 6.020 1.477 12.131", "O 2.772 10.554 8.096", "O 2.392 4.316 6.583", "O 11.890 3.206 6.855", "O 6.234 4.097 1.381", "O 5.778 8.941 7.864", "O 12.008 11.405 3.559", "O 6.428 6.461 2.502", "O 4.519 7.024 0.553", "O 9.752 8.840 3.856", "O 0.075 9.112 8.510", "O 3.953 1.365 2.244", "O 7.280 11.062 7.347", "O 1.113 6.696 0.102", "O 11.423 1.742 9.280", "O 9.691 11.672 2.215", "O 3.364 2.171 11.126", "O 12.468 4.734 10.755", "O 0.825 1.827 1.887", "O 8.068 7.312 0.135", "O 1.457 7.268 9.970", "O 0.033 10.010 0.881", "O 8.284 8.720 6.984", "O 3.421 12.076 11.359", "O 10.300 10.142 8.009", "O 12.367 11.802 8.217", "O 4.018 6.930 5.065", "O 4.732 11.511 1.245", "O 8.129 9.342 10.494", "O 5.911 9.709 12.158", "O 12.087 9.908 6.188", "O 2.181 6.685 2.743", "O 8.507 3.429 3.751", "O 3.615 11.862 3.722", "O 6.016 4.129 5.777", "O 8.089 1.598 1.709", "O 1.664 3.695 9.161", "O 4.011 0.867 9.040", "O 1.404 1.486 7.007", "O 1.044 3.778 3.719", "O 7.324 4.599 8.636", "O 6.188 11.822 3.896", "O 11.788 4.782 1.424", "O 4.302 8.781 2.919", "O 0.131 5.638 7.804", "O 4.571 11.748 6.532", "O 9.198 0.042 8.486", "O 6.280 4.305 11.293"], "greatest_shear_stress_from_being_held_cubic_GPa": 1.4}, "network_in_r²SCAN": {"percent_of_atoms_by_their_number_of_bonds": {"In": {"4": 4, "5": 28, "6": 62, "7": 6}, "Si": {"4": 100}, "O": {"2": 6, "3": 45, "4": 48}}, "bonds'_quartiles_Å": {"In–O": [2.113, 2.178, 2.25], "Si–O": [1.614, 1.625, 1.64]}, "percent_of_linked_polyhedra_that_share": {"a corner": 70, "an edge": 29, "a face": 1}, "radius_of_a_cell's_widest_void_to_the_nuclei_Å": 2.3, "Bragg_strength": 0.22, "percent_of_crystal-like_atoms": 1, "mean_Bader_charges_e": {"In": 1.96, "Si": 3.31, "O": -1.38}}, "edge_states_in_HSE06": {"highest_filled": {"atoms_that_it_is_spread_over": 6, "percent_on": {"In": 5, "Si": 0, "O": 94}}, "lowest_empty": {"atoms_that_it_is_spread_over": 130, "percent_on": {"In": 45, "Si": 2, "O": 53}}}, "warnings_on_these_values": ["permittivities: soft_polar_mode", "DD-PBE0's ε∞: coarse_field_mesh"], "values": {"gap, in eV": {"r²SCAN": 1.48, "TASK": 2.41, "HSE06": 2.46, "HISS": 3.41, "DD-PBE0": 3.38, "DD-RSH-CAM": 4.09}, "valence edge against a reference at the O atoms, in eV": {"r²SCAN": -10.41, "TASK": -10.93, "HSE06": -11.13, "HISS": -12.16, "DD-PBE0": -11.71, "DD-RSH-CAM": -12.44}, "conduction edge against a reference at the O atoms, in eV": {"r²SCAN": -8.93, "TASK": -8.52, "HSE06": -8.67, "HISS": -8.75, "DD-PBE0": -8.33, "DD-RSH-CAM": -8.35}, "electron's effective mass, in m₀": {"r²SCAN": 0.24, "TASK": 0.289, "HSE06": 0.257}, "optical permittivity ε∞": {"r²SCAN": 4.09, "DD-PBE0": 3.72}, "ions' part of the static permittivity": {"r²SCAN": 12.3}, "density, in g/cm³": {"r²SCAN": 6.27}, "mean In–O bond, in Å": {"r²SCAN": 2.196}, "mean Si–O bond, in Å": {"r²SCAN": 1.63}, "mean number of bonds of In": {"r²SCAN": 5.7}, "mean number of bonds of Si": {"r²SCAN": 4.0}, "mean number of bonds of O": {"r²SCAN": 3.42}}, "ageing_in_r²SCAN": {"trials": 753, "distinct_lower_forms_found,_summed_over_their_rounds": 5, "lower_forms_taken": 2, "each_cell's_fall_in_energy_eV": [0.38], "like_trials_afterwards_at_random_sites": 24, "falls_of_over_0.04_eV_in_those": []}, "note_on_the_runs": "A run of the ageing, or of its test, holds up to about 50 relaxations, of which only the longest gives the steps and atoms below. A figure in a warning there is one run's.", "run_times": ["anneals by molecular dynamics, and relaxations with a learned potential, and not DFT, 3 runs (155 atoms): 42 to 335 s each on one shared H100.", "r²SCAN relaxation of the atoms and the volume, in our DFT code, 3 runs (155 atoms): 21 to 79 s each on 16 vCPUs (AMD EPYC, Intel Xeon).", "rough r²SCAN relaxations that age the cell, in our DFT code, 250 runs (154 to 156 atoms): 195 to 3,104 s each on 8 vCPUs (AMD EPYC, Intel Xeon).", "rough r²SCAN relaxations that age the cell, in our DFT code (156 atoms): 1,989 s on 4 vCPUs (Intel Xeon).", "r²SCAN relaxations of the ageing's lower forms, in our DFT code, 2 runs (155 atoms): 26 to 86 s each on 16 vCPUs (AMD EPYC, Intel Xeon).", "permittivities by perturbation theory, in r²SCAN and then DD-PBE0, in our DFT code (155 atoms): 69 s on one H100.", "single points in r²SCAN, TASK, HSE06, HISS, DD-PBE0, DD-RSH-CAM, with the search for lower states, in our DFT code (155 atoms): 142 s on one H100.", "effective masses by perturbation theory, in r²SCAN, TASK and HSE06, in our DFT code (155 atoms): 24 s on one H100.", "r²SCAN relaxations that test the cell's ageing, in our DFT code (156 atoms): 2,832 s on 16 vCPUs (Intel Xeon)."]}